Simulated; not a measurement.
{"formula": "Cs3BP2", "space_group": "C2/c", "property": "Seebeck coefficient against doping and temperature", "of": {"carriers": "holes"}, "method": {"name": "Boltzmann equation at a constant relaxation time, on r²SCAN's bands with spin–orbit coupling and without rVV10", "program": "The DFT code and BoltzTraP2 26.3.1", "known_error": "In our only tests with gaps over 1 eV in r²SCAN, on three oxides and TiCoSb, whose gaps reach 2.2 eV, it fell short of all 14 measured coefficients, typically by a third. Our checks add no k-points between the lines that a note describes, so a value can occasionally be off by several times what they show, above all where many bands cross near an edge, as in a supercell."}, "notes": ["Each mass is that of one parabolic band with as many holes and the same conductivity or Seebeck coefficient.", "The values without an axis are for grains of all orientations side by side. In so low a symmetry the axes are the conductivity's principal ones, which are found anew at each doping and temperature.", "While one sign of carrier conducts, the coefficient depends on how the relaxation time changes with energy, and not on its length. The second set of values has scattering in proportion to the density of states, which in doped crystals missed measurements by more, nearly always falling short, and sometimes had the wrong sign.", "Doping only moves the Fermi level in the static crystal's bands, which is crude at 10²¹ per cm³. Phonon drag and polarons are left out, and whether the crystal can be so doped or so heated isn't calculated.", "The remaining notes are on the crystal's structure and ground state.", "The gap in r²SCAN+rVV10 is typically 20 to 30% too narrow, by our tests."], "caution": "Some of these results are doubtful; see the notes after them.", "structure": {"cell": {"a": 9.76, "b": 9.581, "c": 9.824, "beta": 109.77}, "sites": [["Cs", "4e", 0, 0.1593, 0.25], ["Cs", "8f", 0.2032, 0.4495, 0.9823], ["B", "4e", 0, 0.788, 0.25], ["P", "8f", 0.1188, 0.2142, 0.6481]], "relaxed_in": "r²SCAN+rVV10", "starting_structure": "a measured one from the Crystallography Open Database"}, "values": {"net_doping_per_cm3": [1e+18, 1e+19, 1e+20, 1e+21], "seebeck_coefficient_microvolt_per_K": {"300 K": [733, 535, 337, 142], "600 K": [791, 592, 394, 196], "900 K": [820, 621, 423, 224]}, "seebeck_coefficient_with_scattering_by_density_of_states_microvolt_per_K": {"300 K": [695, 496, 300, 121], "600 K": [788, 590, 392, 202], "900 K": [830, 632, 434, 238]}, "seebeck_coefficient_by_axis_microvolt_per_K": {"best conducting": {"300 K": [735, 537, 339, 145], "600 K": [800, 601, 403, 207], "900 K": [831, 633, 434, 236]}, "second": {"300 K": [729, 530, 332, 131], "600 K": [772, 574, 375, 174], "900 K": [795, 596, 398, 221]}, "third": {"300 K": [736, 537, 340, 147], "600 K": [792, 594, 396, 198], "900 K": [818, 619, 421, 196]}}, "conductivity_over_relaxation_time_1e18_per_ohm_m_s": {"300 K": [0.0069, 0.069, 0.67, 5.7], "600 K": [0.0043, 0.043, 0.43, 3.9], "900 K": [0.0033, 0.033, 0.33, 3.1]}, "conductivity_over_relaxation_time_by_axis_1e18_per_ohm_m_s": {"best conducting": {"300 K": [0.01, 0.1, 1.0, 8.5], "600 K": [0.0067, 0.067, 0.67, 6.1], "900 K": [0.0054, 0.054, 0.54, 5.1]}, "second": {"300 K": [0.0058, 0.058, 0.57, 4.7], "600 K": [0.0033, 0.033, 0.33, 2.9], "900 K": [0.0023, 0.023, 0.23, 2.1]}, "third": {"300 K": [0.0045, 0.045, 0.44, 3.7], "600 K": [0.0029, 0.029, 0.29, 2.6], "900 K": [0.0023, 0.022, 0.22, 2.1]}}, "fermi_level_below_the_valence_band_top_eV": {"300 K": [-0.17, -0.11, -0.05, 0.02], "600 K": [-0.39, -0.27, -0.15, -0.02], "900 K": [-0.62, -0.44, -0.26, -0.07]}, "conductivity_mass_in_electron_masses": {"300 K": [4.1, 4.1, 4.2, 5.0], "600 K": [6.5, 6.5, 6.6, 7.3], "900 K": [8.4, 8.4, 8.5, 9.1]}, "seebeck_mass_in_electron_masses": {"300 K": [6.4, 6.4, 6.3, 5.6], "600 K": [5.0, 5.0, 5.0, 4.7], "900 K": [4.2, 4.2, 4.1, 3.9]}, "highest_power_factor_over_relaxation_time_1e10_W_per_m_K2_s": {"300 K": 12, "600 K": 15, "900 K": 16}, "doping_at_that_power_factor_per_cm3": {"300 K": 6e+20, "600 K": 1e+21, "900 K": 1e+21}, "seebeck_coefficient_at_that_power_factor_microvolt_per_K": {"300 K": 190, "600 K": 196, "900 K": 224}, "gap_of_these_bands_eV": 2.12}, "ground_state": {"method": "r²SCAN+rVV10", "program": "dft", "energy_above_hull_meV_per_atom": 0, "magnetic_order": "none"}, "notes_on_the_results": {"notes": ["The bands have a gap of 2.12 eV, against a gap of 2.12 eV without spin–orbit coupling.", "Within 0.3 eV of their top, the valence bands have maxima at a point near k = (0.5, 0, −0.56) (2 valleys), at a point near k = (0, 0.53, 0) (2 valleys, 0.01 eV lower), at a point near k = (0.47, 0, −0.44) (2 valleys, 0.04 eV lower) and at a point near k = (0.72, 0.02, −0.54) (one valley, 0.16 eV lower). Here k is in the reciprocal axes of the conventional cell. Valleys with a barrier of under 15 meV between them count as one. Where two bands cross, the interpolation can make the crossing look like a valley.", "The sums count the calculated bands' states within 1.2 eV of the band edges, with BoltzTraP2's limit on the Fermi function's argument (fd._FD_XMAX) set to 60. For the second set, our script finds the mean squared velocity at each energy in bins of 0.005 meV, on up to eight randomly shifted k-meshes.", "BoltzTraP2 interpolated the bands from 1,406 k-points that symmetry leaves distinct, and misses further points near the edges by about 1 meV. The crystal's lattice planes lie up to 9.2 Å apart, so each k-point near a band edge was put on a line of 16 across the zone, at right angles to those planes. As a check, the sums were repeated with lines of half as many, and with a Fourier series that is smoother from one line to the next, each time with other random shifts. That changes the given tables of Seebeck coefficients and conductivities by 3% or less, with a coefficient's size taken as at least 86 μV/K and at most 500.", "The highest power factor is sought among the dopings of 10¹⁷ to 10²¹ per cm³ that give the coefficient the carriers' own sign, and leave the Fermi level within 0.5 eV of the gap. At 600 and 900 K it is still rising at one of those limits."]}, "run_times": {"this_property": ["r²SCAN single point, 2 runs (12 atoms): 7 s (24 k-points) and 17 s (96 k-points) on 4 vCPUs (AMD EPYC).", "r²SCAN single point with band energies, 2 runs (12 atoms, 24 k-points): 7 s (bands at 79 k-points) and 7 s (bands at 45 k-points) on 16 vCPUs (AMD EPYC).", "r²SCAN single point with band energies (12 atoms, 24 k-points, bands at 35 k-points): 17 s on 4 vCPUs (AMD EPYC).", "r²SCAN+SOC single point with band energies, 3 runs (12 atoms, 24 k-points): from 18 s (bands at 32 k-points) to 47 s (bands at 93 k-points) on 16 vCPUs, summing to 1.9 min.", "r²SCAN+SOC single point with band energies, 5 runs (12 atoms, 24 k-points): from 72 s (bands at 225 k-points) to 3.2 min (bands at 226 k-points) on 16 vCPUs (Intel Xeon), summing to 9.6 min.", "BoltzTraP2, band interpolation and Boltzmann transport, 3 runs (12 atoms, 10 bands): from 11 s (710 irreducible k-points) to 21 s (1,406 irreducible k-points) on 4 vCPUs, summing to 46 s.", "BoltzTraP2, band interpolation and search for valleys (12 atoms, 10 bands, 284 irreducible k-points): 3 s on 4 vCPUs (AMD EPYC).", "Together these used 3.2 vCPU-hours."]}}